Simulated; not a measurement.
{"formula": "PbSe2", "space_group": "Pa-3", "property": "point defect", "of": {"defect": "Cl on Se's site"}, "method": {"name": "HSE06 supercell at one k-point, with the atoms held where r²SCAN+rVV10 left them after a search in PBEsol, and corrected for its size", "program": "VASP 6.6.1, with our DFT code for the band gap and the permittivities, and pydefect 0.10.1 for the correction"}, "notes": ["Charges from +3 to −1 were calculated, in a supercell of 48 atoms whose images lie 12.4 Å apart. There, at one mean-value k-point, away from Γ, VASP relaxed twelve defect structures with PBEsol, and then, with r²SCAN+rVV10, the best at each charge that the defect held. A relaxation stops, often at its first step in the second functional, once it is predicted to gain under 4 meV more in the first or 8 meV in the second, and that gain is counted. One that runs out of steps may have up to 50 meV left. The size correction (after Kumagai and Oba) uses a static permittivity of 24.", "Only the nearest neighbours are listed, so longer bonds may be left out.", "The remaining notes are on the crystal's structure and ground state.", "The ground state's two gaps alone don't show whether spin–orbit coupling has inverted the bands.", "Without spin–orbit coupling, the gap in r²SCAN+rVV10 of a compound of Pb, Bi or Po can be far wider than the real one, as it is in PbTe and Bi₂Te₃.", "With spin–orbit coupling a gap in r²SCAN+rVV10 is usually too narrow, unless the bands are inverted, so it needn't be nearer the real one than the gap without."], "caution": "Some of these results are doubtful; see the notes after them.", "structure": {"cell": {"a": 7.179}, "sites": [["Pb", "4a", 0, 0, 0], ["Se", "8c", 0.4048, 0.4048, 0.4048]], "relaxed_in": "r²SCAN+rVV10", "starting_structure": "a calculated one from the Open Quantum Materials Database"}, "values": {"host_band_gap_eV": 0.92, "stable_charges": null, "transition_levels": [{"charges": "0/-1", "above_valence_band_eV": null, "below_conduction_band_eV": null}]}, "ground_state": {"method": "r²SCAN+rVV10", "program": "our DFT code", "energy_above_hull_meV_per_atom": 67, "magnetic_order": "none"}, "repeats": [{"of": "the study of a defect in HSE06", "report": ["Where the record gives no value, any figure that this repeat has for it isn't a value either.", "Our DFT code repeated one HSE06 run for each charge that counts, on the structure that was picked from VASP's runs, with its own PAW files. Counting from the valence-band top, it has (0/−1) shallow, under 0.01 eV from the valence-band top by a hydrogen-like model (shallow, under 0.01 eV from the valence-band top by a hydrogen-like model). VASP's values are in brackets. Any hydrogen-like estimate comes from our DFT code's own mass. The gap, the step from the supercell's k-point to the true valence-band top and the permittivity weren't repeated. Our DFT code's orbitals weren't examined, so VASP's runs decide which states count. A shallow level is a hydrogen-like estimate, and the search for a deeper state wasn't repeated.", "VASP finds no donor level, and the states that our DFT code repeated give none.", "The repeat doesn't remove any doubt that the notes give."], "run_times": {"this_calculation": ["Our DFT code, HSE06 single point, 2 runs (48 atoms, 1 k-point): 57 s and 75 s (charged cell) on 16 vCPUs (AMD EPYC).", "pydefect, finite-size charge corrections: 3 s on 4 vCPUs (AMD EPYC).", "Our DFT code, r²SCAN+rVV10 single point with band energies (12 atoms, 54 k-points, bands at 26 k-points): 20 s on 4 vCPUs (AMD EPYC).", "Together these used 37 vCPU-minutes."]}}], "notes_on_the_results": {"notes": ["VASP then ran HSE06 on two of the defect's structures and on the perfect cell, with the atoms held. Those are the states that were stable in r²SCAN or might become so, and the hybrid hasn't tested any other charge. The valence-band top is the perfect cell's highest level, moved by r²SCAN's step from its k-point to the true top, and the gap of 0.9 eV is HSE06's by our DFT code. These values leave out spin–orbit coupling, which narrows the ground state's gap by 0.44 eV.", "As the Fermi level rises through the gap, the defect's charge seems to go from 0 to −1. (0/−1) isn't settled, and came out shallow: no deeper state of its hole was found, and a hydrogen-like model with a calculated band mass of 0.27 free-electron masses binds it by under 0.01 eV. No positive state was found to be stable in the gap.", "Counting from the valence-band top, the study from r²SCAN+rVV10's energies, in the same gap, has (0/−1) shallow, under 0.01 eV from the valence-band top by a hydrogen-like model. Not all of that study's levels are settled.", "At a charge of −1, it has 3 Pb at 2.87 Å, where Se had 1 Se at 2.37 Å and 2 Pb at 3.06 Å (of which 1 Se is now 3.57 Å away), and lies 1.0 Å off the site.", "In HSE06 some of the charge is in a band at a charge of 0, so that state is left out.", "These further numbers aren't settled. A state at a charge of 0 isn't counted, since some of the charge is in a band. If it is counted, then by HSE06's own states, at 0 and −1, (0/−1) lies 0.25 eV inside the valence band. The energy of so spread a hole depends on the cell. At its one k-point, the perfect crystal's highest filled level lies 0.39 eV below the valence-band top, and the hole gains up to 0.09 eV by exchange with itself.", "The study in r²SCAN has this doubt. By a count of its electrons it could be a donor, but no run at a positive charge gave a state that is counted. r²SCAN's valence band lies above HSE06's, and may cover a donor level. So any level near that band may be wrong, and a positive charge may be stable.", "The remaining notes are on the crystal's structure and ground state.", "Another structure of this formula, one from the Materials Project in space group I4/mcm, lies 37 meV per atom below the crystal."], "on_the_method": {"known_error": "Twenty donors' levels were 0.13 eV from measured ones on average, but the eight deeper than 0.1 eV were 0.3 off and the worst 1.2."}}, "run_times": {"this_property": ["Our DFT code, r²SCAN single point, 2 runs (12 atoms): 8 s (32 k-points) and 10 s (108 k-points) on 4 vCPUs (AMD EPYC).", "Our DFT code, r²SCAN single point with band energies, 3 runs (12 atoms, 54 k-points): from 10 s (bands at 7 k-points) to 17 s (bands at 36 k-points) on 4 vCPUs (AMD EPYC), summing to 40 s.", "Our DFT code, HSE06 single point with band energies (12 atoms, 54 k-points, bands at 2 k-points): 82 s on 16 vCPUs (AMD EPYC).", "Our DFT code, r²SCAN single point with band energies (12 atoms, 54 k-points, bands at 4 k-points): 8 s on 4 vCPUs (AMD EPYC).", "Our DFT code, r²SCAN DFPT Γ-point phonons, permittivity and Born charges with their ground state (12 atoms, 54 k-points, 6×6×6 k-mesh for the density and further k-points of its own for the field's response): 64 s on 16 vCPUs (AMD EPYC).", "pydefect, finite-size charge corrections, 12 runs: 2 to 3 s each on 4 vCPUs, summing to 30 s.", "Its runs, timed or not, include those on the perfect crystal, and the semilocal search for the defect's structures."]}}